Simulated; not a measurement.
{"material": "GaN with Sc on 25% of the cation sites, as a (0001) film at -3% biaxial strain", "series": ["GaN with n Sc on cation sites, in a cell of 48 formula units, as a film at -3% strain: the number n changes", "GaN with 12 Sc on cation sites, in a cell of 48 formula units, as a film: the strain changes"], "method": "Plane-wave PAW DFT in our DFT code, with static nuclei, in a neutral periodic cell of 48 formula units, Ga36Sc12N48. Structures were searched with the learned potential PET-MAD, which also proposed the steps, and relaxed on r²SCAN+rVV10's forces at the k-point (¼, ¼, ¼). Values in r²SCAN, PBEsol and LDA are each relaxed again in that functional, on its own lattice, and HSE06's are single points on the r²SCAN+rVV10 structures. Energies, gaps and charges are taken on four k-points that include Γ, after a search for lower electronic states, which also tries spin in the main method, and in the others if the gap is narrow. A gap is between the last filled and the first empty level there, a defect's included. The smooth cutoff is centred at 570 eV, or 510 eV in HSE06. The film is a bulk cell with no surfaces, whose plane is held at this strain from the same composition's stress-free wurtzite phase (positive is tensile). Its height is free. The cations are in one fixed quasi-random arrangement. Coordinations are Hoppe's effective ones, with their weighted bond lengths. The layered structure is the wurtzite's own cell, relaxed with each column's mean buckling held at zero, so it needn't be a minimum. Two cells' levels are lined up by the mean electrostatic potential at their N atoms. There is no vibrational, surface or interface energy.", "known_errors": ["The checks against measurements give mean differences, for r²SCAN+rVV10 unless another method is named. Our marks were set beforehand. A value's is in brackets, and changes between compositions or stresses have to be within 50% of their size, with 80% going the right way.", "The lattice constant a, against AlScN and GaScN films: 0.8% off on 13 values (mark 1%); the changes are 31% off; 9 of 9 go the right way. This met our marks.", "The ratio c/a, against AlScN, AlBN, GaScN and ZnMgO films: 0.9% off on 20 values (mark 1.5%); the changes are 33% off; 12 of 12 go the right way. This met our marks.", "The HSE06 gap, against AlScN, AlBN, AlYN and ZnMgO films: 12% off on 13 values (mark 10%); the changes are 39% off; 7 of 8 go the right way. This missed our marks.", "The dopant's share past which rock salt is lower than wurtzite, against where it first appears in films: 33% off on 4 values (mark 25%). This missed our marks. It's 49% against 35 to 40% in AlScN, 37% against 58% in ZnMgO, and 19% against 30% in AlCrN.", "Other dopants weren't checked, nor the effects of vacancies or strain.", "VASP's r²SCAN+rVV10 differs by 1% on 7 energies (of 339 meV per formula unit on average).", "In undoped crystals, on 33 energies (of 350 meV per formula unit on average), the differences from the RPA are 3% for r²SCAN+rVV10, 5% for r²SCAN, 9% for PBEsol, 6% for LDA and 4% for HSE06.", "A doped cell's stress-free phases are searched twice, the second time harder. So a lower form may remain.", "Another quasi-random arrangement of the dopants changed 36 energies between phases by 5% on average, and 27 meV per formula unit at most."], "energy_over_the_wurtzite_phase_meV_per_formula_unit": {"layered hexagonal (held flat)": {"r²SCAN+rVV10": 563.6, "r²SCAN": 545.3, "PBEsol": 532.5, "LDA": 560.3, "HSE06": 555.5, "methods_agree_on_the_sign": "yes"}}, "lowest_of_these": {"r²SCAN+rVV10": "wurtzite", "r²SCAN": "wurtzite", "PBEsol": "wurtzite", "LDA": "wurtzite", "HSE06": "wurtzite"}, "changes": {"from": "GaN with Sc on 25% of the cation sites, as a (0001) film at 0% biaxial strain", "the layered hexagonal (held flat) phase's energy over the wurtzite phase's, in meV per formula unit": {"r²SCAN+rVV10": 178.5, "r²SCAN": 159.6, "PBEsol": 169.6, "LDA": 183.7, "HSE06": 163.3, "methods_agree_on_the_sign": "yes"}, "the wurtzite phase's gap, in eV": {"r²SCAN+rVV10": 0.21, "r²SCAN": 0.21, "PBEsol": 0.19, "LDA": 0.18, "HSE06": 0.24, "methods_agree_on_the_sign": "yes"}, "the wurtzite phase's last filled and first empty levels, in eV": {"HSE06": [-0.11, 0.14]}}, "phases": {"wurtzite": {"search": "PET-MAD relaxed 17 starts, of which 17 kept this phase, and r²SCAN+rVV10 refined 1.", "r²SCAN+rVV10": {"a_A": 3.169, "c_A": 5.326, "c_over_a": 1.681, "mean_u": 0.3721, "least_and_most_buckling_of_a_column_A": [0.56, 0.73], "volume_per_cation_site_A3": 23.16, "by_element": {"Ga": {"coordination": 4.0, "bond_A": 1.931, "bader_charge_e": 1.66}, "Sc": {"coordination": 4.0, "bond_A": 2.049, "bader_charge_e": 1.88}, "N": {"coordination": 3.9, "bond_A": 1.954, "bader_charge_e": -1.71}}, "mean_stress_in_the_plane_GPa": -11.1}, "r²SCAN": {"a_A": 3.175, "c_A": 5.337}, "PBEsol": {"a_A": 3.17, "c_A": 5.333}, "LDA": {"a_A": 3.142, "c_A": 5.286}, "gap_eV": {"r²SCAN+rVV10": 3.04, "r²SCAN": 3.04, "PBEsol": 2.57, "LDA": 2.77, "HSE06": 3.9}}, "layered hexagonal (held flat)": {"r²SCAN+rVV10": {"a_A": 3.169, "c_A": 5.492, "c_over_a": 1.733, "mean_u": 0.5, "least_and_most_buckling_of_a_column_A": [0.0, 0.0], "volume_per_cation_site_A3": 23.88, "by_element": {"Ga": {"coordination": 3.1, "bond_A": 1.831, "bader_charge_e": 1.64}, "Sc": {"coordination": 3.9, "bond_A": 2.031, "bader_charge_e": 1.89}, "N": {"coordination": 3.1, "bond_A": 1.865, "bader_charge_e": -1.7}}, "mean_stress_in_the_plane_GPa": -24.4}, "r²SCAN": {"a_A": 3.175, "c_A": 5.615}, "PBEsol": {"a_A": 3.17, "c_A": 5.521}, "LDA": {"a_A": 3.142, "c_A": 5.449}, "gap_eV": {"r²SCAN+rVV10": 2.33, "r²SCAN": 2.24, "PBEsol": 1.84, "LDA": 2.01, "HSE06": 3.08}, "last_filled_and_first_empty_levels'_shifts_from_the_wurtzite_phase_eV": {"HSE06": [0.47, -0.36]}}}, "r²SCAN+rVV10_structure_of_the_wurtzite_phase": {"cell_A": [[9.507, 0.0, 0.0], [0.0, 10.978, 0.0], [0.0, 0.0, 10.653]], "fractional_positions": {"Ga": "0.9996 0.0027 0.9977; 0.1629 0.2514 0.0018; 0.9989 0.1646 0.2490; 0.1632 0.4143 0.2470; 0.9953 0.0013 0.5004; 0.1577 0.2525 0.4984; 0.9966 0.1680 0.7498; 0.1615 0.4156 0.7522; 0.9984 0.4981 0.9967; 0.0003 0.6682 0.2521; 0.1606 0.9192 0.2550; 0.9964 0.4990 0.5026; 0.1590 0.7512 0.5009; 0.9940 0.6650 0.7462; 0.1602 0.9177 0.7466; 0.3303 0.1716 0.2571; 0.5031 0.4133 0.2530; 0.5057 0.2497 0.4969; 0.3319 0.4978 0.0043; 0.5015 0.7491 0.9963; 0.5039 0.9199 0.2545; 0.5064 0.7499 0.5041; 0.5040 0.9153 0.7465; 0.8345 0.2487 0.9968; 0.6695 0.1631 0.2565; 0.6721 0.9981 0.5007; 0.8340 0.2494 0.5033; 0.6715 0.1645 0.7454; 0.8365 0.4164 0.7503; 0.6682 0.5028 0.9979; 0.8360 0.7489 0.9962; 0.8374 0.9183 0.2513; 0.6727 0.5011 0.5043; 0.8338 0.7503 0.5016; 0.6733 0.6698 0.7504; 0.8376 0.9162 0.7470", "Sc": "0.1556 0.7492 0.0003; 0.3308 0.9989 0.0067; 0.5039 0.2542 0.0074; 0.3334 0.9979 0.4911; 0.3294 0.1644 0.7458; 0.5053 0.4160 0.7485; 0.3336 0.6694 0.2492; 0.3298 0.4964 0.4956; 0.3312 0.6694 0.7488; 0.6731 0.9966 0.9984; 0.8359 0.4134 0.2496; 0.6694 0.6713 0.2478", "N": "0.0003 0.0019 0.1832; 0.1632 0.2486 0.1861; 0.9964 0.1651 0.4337; 0.1518 0.4137 0.4286; 0.9981 0.0045 0.6836; 0.1541 0.2543 0.6811; 0.9999 0.1680 0.9345; 0.1652 0.4162 0.9371; 0.0074 0.5063 0.1792; 0.1592 0.7568 0.1932; 0.9965 0.6636 0.4366; 0.1522 0.9138 0.4357; 0.0000 0.4998 0.6863; 0.1528 0.7540 0.6839; 0.9885 0.6575 0.9269; 0.1592 0.9211 0.9285; 0.3319 0.0026 0.2070; 0.5022 0.2458 0.2022; 0.3301 0.1796 0.4399; 0.5130 0.4153 0.4363; 0.3325 0.9880 0.6854; 0.5083 0.2429 0.6785; 0.3285 0.1722 0.9402; 0.5002 0.4261 0.9407; 0.3339 0.4891 0.1893; 0.5009 0.7620 0.1774; 0.3330 0.6766 0.4457; 0.5137 0.9114 0.4357; 0.3251 0.4947 0.6873; 0.5114 0.7514 0.6854; 0.3352 0.6631 0.9456; 0.4998 0.9111 0.9280; 0.6693 0.0000 0.1945; 0.8325 0.2398 0.1803; 0.6710 0.1639 0.4394; 0.8334 0.4146 0.4447; 0.6709 0.9986 0.6854; 0.8340 0.2511 0.6865; 0.6730 0.1689 0.9270; 0.8326 0.4148 0.9363; 0.6616 0.4975 0.1798; 0.8442 0.7562 0.1796; 0.6694 0.6652 0.4429; 0.8350 0.9148 0.4357; 0.6791 0.5065 0.6864; 0.8346 0.7526 0.6841; 0.6691 0.6683 0.9360; 0.8454 0.9111 0.9290"}}, "run_times": ["one phase's search with PET-MAD, and its r²SCAN+rVV10 relaxations in our DFT code, 2 runs (96 atoms): 131 to 198 s each on 4 vCPUs (AMD EPYC).", "one phase's r²SCAN+rVV10 relaxations in our DFT code as a clamped film, with starts and steps from PET-MAD (96 atoms): 146 s on 8 vCPUs (AMD EPYC).", "one route's r²SCAN+rVV10 relaxations and elastic bands in our DFT code, with starts and steps from PET-MAD (96 atoms): 821 s on 8 vCPUs (AMD EPYC).", "r²SCAN+rVV10 single points in our DFT code, with a search for lower electronic states and Bader charges (96 atoms): 704 s on 8 vCPUs (AMD EPYC).", "the phases, bands and saddle relaxed again in r²SCAN, in our DFT code, with steps from PET-MAD (96 atoms): 1,304 s on 8 vCPUs (AMD EPYC).", "r²SCAN single points in our DFT code, with a search for lower electronic states (96 atoms): 367 s on 8 vCPUs (Intel Xeon).", "the phases, bands and saddle relaxed again in PBEsol, in our DFT code, with steps from PET-MAD (96 atoms): 1,057 s on 8 vCPUs (Intel Xeon).", "PBEsol single points in our DFT code, with a search for lower electronic states (96 atoms): 85 s on 8 vCPUs (Intel Xeon).", "the phases, bands and saddle relaxed again in LDA, in our DFT code, with steps from PET-MAD (96 atoms): 519 s on 8 vCPUs (AMD EPYC).", "LDA single points in our DFT code, with a search for lower electronic states (96 atoms): 65 s on 8 vCPUs (AMD EPYC).", "HSE06 single points in our DFT code, with a search for lower electronic states (96 atoms): 1,638 s on 16 vCPUs (Intel Xeon)."]}